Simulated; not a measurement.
{"formula": "ScCrRu4Ga2", "space_group": "P4/mmm", "property": "plasma frequency and Fermi velocity", "method": {"name": "r²SCAN", "program": "The DFT code and BoltzTraP2 26.3.1", "known_error": "In our tests on 28 metals, its plasma frequencies missed the measured ones by 13% in the median and were mostly too high, most of all in the magnets Fe and FeSn, at 1.7 and 2.6 times the measured."}, "notes": ["BoltzTraP2 interpolated the bands from 180 irreducible k-points. The sums over the Fermi surface are at 300 K, without spin–orbit coupling. The plasma frequency is Drude's, unscreened. All electrons are taken to have one mean free path λ, which isn't calculated. Correlations that make electrons heavier are left out.", "The remaining notes are on the crystal's structure and ground state.", "r²SCAN puts the magnetic metals Cr, Fe and Co too low in energy beside many of their compounds, so one that has been made can seem unstable, most of all where that element is among its competing phases."], "values": {"plasma_frequency_eV": 3.36, "rms_fermi_velocity_1e5_m_per_s": 3.0, "resistivity_times_mean_free_path_1e-16_ohm_m2": 15.0, "lowest_plasma_frequency_eV": 2.66, "highest_plasma_frequency_eV": 3.67, "resistivity_times_mean_free_path_along_best_axis_1e-16_ohm_m2": 12.9, "resistivity_times_mean_free_path_along_worst_axis_1e-16_ohm_m2": 22.4}, "structure": {"cell": {"a": 4.259, "c": 6.141}, "sites": [["Sc", "1a", 0, 0, 0], ["Cr", "1d", 0.5, 0.5, 0.5], ["Ru", "4i", 0, 0.5, 0.2669], ["Ga", "1b", 0, 0, 0.5], ["Ga", "1c", 0.5, 0.5, 0]], "relaxed_in": "r²SCAN", "starting_structure": "a calculated one from the Open Quantum Materials Database"}, "ground_state": {"method": "r²SCAN", "program": "dft", "energy_above_hull_meV_per_atom": 23, "magnetic_order": "none"}, "notes_on_the_results": {"notes": ["The plasma frequency is 3.67 eV in the ab plane and 2.66 along c, with a root mean square of 3.36. On their own k-mesh, these sums have 0.67 states per eV and atom at the Fermi level.", "The resistivity times λ is 12.9 × 10⁻¹⁶ Ω m² in the ab plane and 22.4 along c, with a harmonic mean of 15.0."]}, "run_times": {"this_property": ["r²SCAN single point with band energies, 2 runs (8 atoms, 392 k-points): 14 s (bands at 75 k-points) and 16 s (bands at 180 k-points) on 4 vCPUs (Intel Xeon).", "r²SCAN single point with band energies (8 atoms, 392 k-points, bands at 320 k-points): 10 s on 16 vCPUs (AMD EPYC).", "BoltzTraP2, band interpolation and Boltzmann transport, 2 runs (8 atoms, 8 bands): 6 s (75 irreducible k-points) and 6 s (180 irreducible k-points) on 4 vCPUs (AMD EPYC).", "Together these used 5.5 vCPU-minutes."]}}